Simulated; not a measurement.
{"formula": "TiPtZnAl", "space_group": "F-43m", "property": "relaxed structure and formation energy", "method": {"name": "r²SCAN", "program": "dft", "known_error": "On alloys and other crystals with few anions or none in our tests, it missed measured formation enthalpies by 0.05 eV per atom and volumes by 1.5% on average. Its competing phases and elements may have used any of our builds. Put on one zero, their energies agreed within 0.13 meV per atom in nine of ten, but about one magnetic run in fifty ended in another state."}, "notes": ["A learned potential took the relaxation's first steps, and DFT finished it. No distortion of lower symmetry was looked for, except any that an order of spins or orbitals brings, so the crystal may be unstable against one.", "The values with spin–orbit coupling rest on a further run, with no atom moved. All the others leave it out.", "The hull is built from a list of measured and predicted phases of these elements, in the same method. Most of those were relaxed by a learned potential and then loosely by DFT, which in a few left the potential's cell as it was.", "In our tests the cohesive energies of 22 transition metals missed by 0.4 eV per atom on average, and a compound carries its elements' errors in proportion.", "The states at the Fermi level are averaged over about 0.1 eV.", "Our list of phases has no other structure of this formula, so none was compared."], "values": {"formation_energy_eV_per_atom": -0.694, "energy_above_hull_meV_per_atom": 80, "cohesive_energy_eV_per_atom": 4.55, "band_gap_eV": 0.0, "states_at_fermi_level_per_eV_per_atom": 0.48, "unenhanced_sommerfeld_coefficient_mJ_per_K2_per_mol_of_atoms": 1.14, "density_g_per_cm3": 9.34, "volume_Å3_per_atom": 14.9, "magnetic_order": "none", "formation_energy_with_spin_orbit_eV_per_atom": -0.689, "band_gap_with_spin_orbit_eV": 0.0, "states_at_fermi_level_with_spin_orbit_per_eV_per_atom": 0.45, "dimensions_of_bonding": 3, "is_polar": false, "nearest_neighbours_Å": {"Pt–Al": 2.69, "Ti–Zn": 2.69}, "neighbours": {"Ti": "4 Zn at 2.69 Å, 4 Pt at 2.69 Å and 6 Al at 3.10 Å", "Pt": "4 Al at 2.69 Å, 4 Ti at 2.69 Å and 6 Zn at 3.10 Å", "Zn": "4 Ti at 2.69 Å, 4 Al at 2.69 Å and 6 Pt at 3.10 Å", "Al": "4 Pt at 2.69 Å, 4 Zn at 2.69 Å and 6 Ti at 3.10 Å"}, "lowest_mixture_of_other_formulas": [{"formula": "TiZn2", "space_group": "P6_3/mmc", "share_of_atoms": 0.3, "formation_energy_eV_per_atom": -0.29, "structure_is_from": "the Materials Project"}, {"formula": "TiPtAl", "space_group": "P-62c", "share_of_atoms": 0.3, "formation_energy_eV_per_atom": -0.994, "structure_is_by_analogy": true}, {"formula": "Pt2Al3", "space_group": "P-3m1", "share_of_atoms": 0.25, "formation_energy_eV_per_atom": -1.083, "structure_is_from": "the Materials Project"}, {"formula": "TiPtZn", "space_group": "Cmcm", "share_of_atoms": 0.15, "formation_energy_eV_per_atom": -0.786, "structure_is_by_analogy": true}], "energy_above_that_mixture_meV_per_atom": 80}, "structure": {"cell": {"a": 6.201}, "sites": [["Ti", "4a", 0, 0, 0], ["Pt", "4c", 0.25, 0.25, 0.25], ["Zn", "4d", 0.75, 0.75, 0.75], ["Al", "4b", 0.5, 0.5, 0.5]], "relaxed_in": "r²SCAN", "before_relaxation": {"source": "a calculated one from the Alexandria database", "space_group": "F-43m", "cell": {"a": 6.245}, "sites": [["Ti", "4a", 0, 0, 0], ["Pt", "4c", 0.25, 0.25, 0.25], ["Zn", "4d", 0.75, 0.75, 0.75], ["Al", "4b", 0.5, 0.5, 0.5]]}}, "notes_on_the_results": {"notes": ["The formation energy is relative to ω-Ti (lower in r²SCAN than its usual form), fcc Pt, hcp Zn and fcc Al.", "No lower state came from starting with parallel or opposed spins."]}, "run_times": {"relaxation_and_ground_state": ["The learned potential PET-MAD, first guess at the structure, which DFT may not use (4 atoms): 8 s on 4 vCPUs (AMD EPYC).", "r²SCAN single point, 7 runs: from 8 s (4 atoms, 8×8×8 k-mesh, light settings) to 28 s (8 atoms, 256 k-points, spin-polarised, light settings) on 4 vCPUs (Intel Xeon), summing to 1.8 min.", "r²SCAN relaxation, 2 runs (4 atoms): 13 s (9×9×9 k-mesh, 5 steps) and 25 s (15×15×15 k-mesh, 4 steps) on 4 vCPUs (Intel Xeon).", "r²SCAN single point with band energies (4 atoms, 9×9×9 k-mesh, bands at 132 k-points): 12 s on 4 vCPUs (Intel Xeon).", "r²SCAN single point with density of states (4 atoms, 13×13×13 k-mesh): 11 s on 4 vCPUs (Intel Xeon).", "r²SCAN+SOC single point with density of states (4 atoms, 13×13×13 k-mesh): 13 s on 16 vCPUs (Intel Xeon).", "Together these used 15 vCPU-minutes."]}}